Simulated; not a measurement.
{"formula": "CaTiTeO6", "space_group": "P312", "property": "band gap under pressure", "method": {"name": "r²SCAN, from cells of slightly less and more volume with the shape and atoms relaxed, at 0 K", "program": "dft", "known_error": "In our tests of r²SCAN on nine mostly stiff crystals without moments, the gap's dE/d ln V was on average 1.0 eV from the measured one and its dE/dP 7 meV per GPa, though a soft crystal's error per GPa can be many times that."}, "notes": ["The slopes leave out spin–orbit coupling, which can change them.", "The remaining notes are on the crystal's structure and ground state.", "In a wide-gap oxide of Ti, V, Nb, Ta, Mo or W, the gap in r²SCAN is typically 0 to 15% below the measured edge of absorption, by our tests."], "caution": "Some of these results are doubtful; see the notes after them.", "values": {"gap_slope_with_pressure_meV_per_GPa": 15.6, "gap_slope_with_log_volume_eV": -1.55, "least_direct_gap_slope_with_log_volume_eV": null, "hydrostatic_bulk_modulus_GPa": 99.5}, "structure": {"cell": {"a": 5.16, "c": 5.007}, "sites": [["Ca", "1a", 0, 0, 0], ["Ti", "1d", "1/3", "2/3", 0.5], ["Te", "1f", "2/3", "1/3", 0.5], ["O", "6l", 0.3758, 0.0061, 0.7131]], "relaxed_in": "r²SCAN", "starting_structure": "a calculated one, made by putting other elements into a structure from the Materials Project or the Crystallography Open Database and relaxing it with the learned potential PET-OMat"}, "ground_state": {"method": "r²SCAN", "program": "dft", "energy_above_hull_meV_per_atom": 0, "band_gap_eV": 3.08, "band_gap_with_spin_orbit_eV": 3.09, "magnetic_order": "none"}, "notes_on_the_results": {"notes": ["With 2% less and more volume (steps of 0.02 in ln V), and the shape and atoms relaxed, the pressure changes by +2.09 and −1.89 GPa, which is a bulk modulus of 99.5 GPa. Each 1% of volume changes a by 0.16% and c by 0.68%.", "The r²SCAN gap changes by +31 meV when squeezed and by −31 meV when stretched, so dE/d ln V is −1.55 eV and dE/dP is 15.6 meV per GPa.", "The least direct gap changes by +8 meV when squeezed and by −25 meV when stretched. Those make no single slope. The squeezed side alone gives a dE/d ln V of −0.42 eV and the stretched side −1.24, and neither counts as a result."]}, "run_times": {"this_property": ["r²SCAN relaxation in a fixed cell, 5 runs (9 atoms, 392 k-points): from 7 s (1 step) to 12 s (4 steps) on 16 vCPUs (AMD EPYC), summing to 48 s.", "r²SCAN single point with band energies, 3 runs (9 atoms, 96 k-points, bands at 36 k-points): 10 to 11 s each on 4 vCPUs (AMD EPYC), summing to 32 s.", "Together these used 15 vCPU-minutes."]}}